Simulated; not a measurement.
{"formula": "Y2Zr8O19", "space_group": "P-4m2", "property": "surface energy and band edges", "of": {"face": "(1 0 5)", "terminations": ["O, with 8 O at 0.19 Å, O at 0.39 Å and Y2Zr8 at 0.94 Å beneath it as cut", "2 O, with 5 O at 0.18 Å, 2 O at 0.37 Å and Y2Zr8 at 0.93 Å beneath it as cut"]}, "method": {"name": "r²SCAN on a slab", "program": "dft"}, "notes": ["The cut breaks 13.9 Zr–O (2.10 to 2.35 Å) and 2.6 Y–O (2.08 to 2.37 Å) bonds per nm², for the two new faces together.", "The slab's two sides differ, so its energy and stress are their means, and any pair of numbers is in the order of the terminations.", "The slab is bare and stoichiometric. A learned potential (PET-OMat) chose its cut.", "The remaining notes are on the crystal's structure and ground state.", "The gap in r²SCAN is typically 20 to 30% too narrow, by our tests."], "caution": "Some of these results are doubtful; see the notes after them.", "values": {"mean_surface_energy_J_per_m2": null, "ionisation_energy_eV": null, "electron_affinity_eV": null}, "structure": {"cell": {"a": 3.623, "c": 26.03}, "sites": [["Y", "2g", 0, 0.5, 0.4415], ["Zr", "2g", 0, 0.5, 0.0488], ["Zr", "2g", 0, 0.5, 0.2454], ["Zr", "2g", 0, 0.5, 0.6555], ["Zr", "2g", 0, 0.5, 0.8532], ["O", "1a", 0, 0, 0], ["O", "1b", 0.5, 0.5, 0], ["O", "1c", 0.5, 0.5, 0.5], ["O", "2e", 0, 0, 0.1017], ["O", "2e", 0, 0, 0.2028], ["O", "2e", 0, 0, 0.3031], ["O", "2e", 0, 0, 0.4022], ["O", "2f", 0.5, 0.5, 0.0942], ["O", "2f", 0.5, 0.5, 0.1898], ["O", "2f", 0.5, 0.5, 0.287], ["O", "2f", 0.5, 0.5, 0.3855]], "relaxed_in": "r²SCAN", "starting_structure": "a calculated one from the Alexandria database", "slab": {"atoms": 174, "thickness_A": 17.8, "surface_cell": {"a": 3.62, "b": 31.71, "gamma": 90.0}}}, "ground_state": {"method": "r²SCAN", "program": "dft", "energy_above_hull_meV_per_atom": 103, "magnetic_order": "none"}, "notes_on_the_results": {"notes": ["As cut, the slab has an electric field inside, from a polar cut or from charge that passes between its sides, and it wasn't relaxed. Another termination of this face needn't have one. Such a field tilts a slab's levels, and makes its energy depend on its thickness. So its figures are unreliable, and none is given as a value."], "on_the_method": {"known_error": "None applies, since it gives no value."}}, "run_times": {"this_property": ["The learned potential PET-OMat, first guess at the structure, which DFT may not use (29 atoms): 10 s on 4 vCPUs (AMD EPYC).", "The learned potential PET-OMat, screening and relaxations of candidate slabs, 6 runs: from 2.0 min (at most 128 atoms, 1 face) to 11 min (at most 200 atoms, 6 faces) on 16 vCPUs (AMD EPYC), summing to 31 min.", "r²SCAN single point, 18 runs: from 17 s (58 atoms, 36 k-points, cell with vacuum) to 14 min (145 atoms, 45 k-points, cell with vacuum) on 16 vCPUs, summing to 64 min.", "r²SCAN single point, 9 runs (29 atoms): from 9 s (16 k-points, cell with vacuum) to 44 s (36 k-points, cell with vacuum) on 4 vCPUs, summing to 3.5 min.", "r²SCAN relaxation in a fixed cell, 4 runs (25 k-points, cell with vacuum): from 18 s (58 atoms, 5 steps) to 38 s (29 atoms, 6 steps) on 16 vCPUs, summing to 1.9 min.", "r²SCAN single point with band energies, 2 runs (58 atoms, 36 k-points, bands at 39 k-points, cell with vacuum): 33 to 34 s each on 16 vCPUs (AMD EPYC).", "r²SCAN single point with band energies, 2 runs (29 atoms, bands at 1 k-point): 19 s (32 k-points) and 21 s (49 k-points) on 4 vCPUs (Intel Xeon).", "HSE06 single point with band energies (29 atoms, 49 k-points, bands at 4 k-points): 81 s on 16 vCPUs (Intel Xeon).", "HSE06 single point, 2 runs (29 atoms, 16 k-points, cell with vacuum): 28 to 51 s each on 16 vCPUs.", "Together these used 27 vCPU-hours.", "These runs were for 7 cuts of its faces together."]}}